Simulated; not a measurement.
{"formula": "Au4Zn5Al", "space_group": "C2/m", "property": "relaxed structure and formation energy", "method": {"name": "r²SCAN", "program": "our DFT code", "known_error": "On alloys and other crystals with few anions or none in our tests, it missed measured formation enthalpies by 0.05 eV per atom and volumes by 1.5% on average. Its competing phases and elements may have used any of our builds. Put on one zero, their energies agreed within 0.13 meV per atom in nine of ten, but about one magnetic run in fifty ended in another state."}, "notes": ["A learned potential took the relaxation's first steps, and DFT finished it. No distortion of lower symmetry was looked for, except any that an order of spins or orbitals brings, so the crystal may be unstable against one.", "The values with spin–orbit coupling rest on a further run, with no atom moved. All the others leave it out. In our tests on six compounds, our DFT code and VASP differed by 0.01 eV per atom on average in the coupling's effect on the formation energy.", "The hull is built from a list of measured and predicted phases of these elements, in the same method. Most of those were relaxed by a learned potential and then loosely by DFT, which in a few left the potential's cell as it was.", "In our tests the cohesive energies of 22 transition metals missed by 0.4 eV per atom on average, and a compound carries its elements' errors in proportion.", "The states at the Fermi level are averaged over about 0.1 eV.", "A label such as Au1 counts that element's sites, in the structure's order.", "The formation energy is relative to fcc Au, hcp Zn and fcc Al.", "Our list of phases has no other structure of this formula, so none was compared."], "values": {"formation_energy_eV_per_atom": -0.191, "energy_above_hull_meV_per_atom": 72, "cohesive_energy_eV_per_atom": 2.66, "band_gap_eV": 0.0, "states_at_fermi_level_per_eV_per_atom": 0.22, "unenhanced_sommerfeld_coefficient_mJ_per_K2_per_mol_of_atoms": 0.52, "density_g_per_cm3": 12.22, "volume_Å3_per_atom": 15.52, "magnetic_order": "none", "formation_energy_with_spin_orbit_eV_per_atom": -0.204, "band_gap_with_spin_orbit_eV": 0.0, "states_at_fermi_level_with_spin_orbit_per_eV_per_atom": 0.22, "dimensions_of_bonding": 3, "is_polar": false, "nearest_neighbours_Å": {"Au–Al": 2.65, "Au–Zn": 2.65, "Zn–Zn": 2.75}, "neighbours": {"Au1": "7 Zn at 2.65 to 2.79 Å, 1 Al at 2.65 Å and 4 Au (2 at 3.01 and 2 at 3.05 Å)", "Au2": "8 Zn at 2.66 to 2.91 Å, 2 Al at 2.72 Å and 2 Au at 3.05 Å [cuboctahedron]", "Zn1": "6 Zn (4 at 2.75 and 2 at 2.81 Å), 2 Al at 2.78 Å and 4 Au at 2.85 Å [cuboctahedron]", "Zn2": "7 Au at 2.76 to 2.80 Å and 5 Zn (1 at 2.81, 2 at 2.87 and 2 at 2.98 Å) [cuboctahedron]", "Zn3": "6 Au at 2.65 to 2.91 Å, 4 Zn (2 at 2.75 and 2 at 2.98 Å) and 2 Al at 2.99 Å [cuboctahedron]", "Al": "6 Au (2 at 2.65 and 4 at 2.72 Å) and 6 Zn (2 at 2.78 and 4 at 2.99 Å) [cuboctahedron]"}, "lowest_mixture_of_other_formulas": [{"formula": "Au8Zn9Al3", "space_group": "Pm", "share_of_atoms": 0.667, "formation_energy_eV_per_atom": -0.29, "structure_is_from": "our own calculations"}, {"formula": "Au2Zn3", "space_group": "Cmcm", "share_of_atoms": 0.333, "formation_energy_eV_per_atom": -0.211, "structure_is_from": "Alexandria"}], "energy_above_that_mixture_meV_per_atom": 72}, "structure": {"cell": {"a": 14.711, "b": 4.147, "c": 5.558, "beta": 113.78}, "sites": [["Au", "4i", 0.1935, 0, 0.7983], ["Au", "4i", 0.4085, 0, 0.6292], ["Zn", "2a", 0, 0, 0], ["Zn", "4i", 0.2052, 0, 0.3105], ["Zn", "4i", 0.3958, 0, 0.0937], ["Al", "2c", 0, 0, 0.5]], "relaxed_in": "r²SCAN", "before_relaxation": {"source": "a calculated one from the Alexandria database", "space_group": "C2/m", "cell": {"a": 14.233, "b": 4.33, "c": 5.576, "beta": 110.31}, "sites": [["Au", "4i", 0.1921, 0, 0.8024], ["Au", "4i", 0.4092, 0, 0.619], ["Zn", "2a", 0, 0, 0], ["Zn", "4i", 0.2053, 0, 0.314], ["Zn", "4i", 0.3955, 0, 0.0863], ["Al", "2c", 0, 0, 0.5]]}}, "notes_on_the_results": {"notes": ["No lower state came from starting with parallel spins."]}, "run_times": {"relaxation_and_ground_state": ["The learned potential PET-MAD, first guess at the structure, which DFT may not use (10 atoms): 17 s on 4 vCPUs (AMD EPYC).", "Our DFT code, r²SCAN single point, 2 runs (10 atoms): 12 s (200 k-points, light settings) and 14 s (64 k-points, spin-polarised) on 4 vCPUs (AMD EPYC).", "Our DFT code, r²SCAN single point, 3 runs (10 atoms): from 8 s (200 k-points, spin-polarised, light settings) to 12 s (576 k-points) on 16 vCPUs (AMD EPYC), summing to 28 s.", "Our DFT code, r²SCAN relaxation, 3 runs (10 atoms): from 9 s (243 k-points, 2 steps) to 23 s (243 k-points, 10 steps) on 16 vCPUs (AMD EPYC), summing to 50 s.", "Our DFT code, r²SCAN single point with band energies (10 atoms, 315 k-points, bands at 431 k-points): 16 s on 16 vCPUs (AMD EPYC).", "Our DFT code, r²SCAN single point with density of states (10 atoms, 144 k-points, 1,152-point k-mesh for the density of states): 10 s on 16 vCPUs (AMD EPYC).", "Our DFT code, r²SCAN+SOC single point with density of states (10 atoms, 144 k-points, 1,152-point k-mesh for the density of states): 46 s on 16 vCPUs (AMD EPYC).", "Together these used 43 vCPU-minutes."]}}